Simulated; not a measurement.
{"formula": "K2NiCl6", "space_group": "Fm-3m", "property": "Bader charges", "method": {"name": "r²SCAN+U+rVV10 (U = 2.4 eV on Ni), with Bader's analysis of the density", "program": "our DFT code", "known_error": "In our tests on over 100 crystals, our DFT code's and VASP's mean charges of an element differed by 0.01 e in the median, and by about 0.3 e at most, in perchlorates, where our DFT code's match a calculation with all the electrons."}, "notes": ["A Bader charge is not an oxidation state: in a salt it's usually smaller, and in an alloy it also counts how the atoms share the space.", "Our own script averages the atoms' charges, and gives any maximum of the density on a bond between two like atoms of a non-metal or metalloid to those atoms.", "The remaining notes are on the crystal's structure and ground state.", "In a compound of low-spin Fe, Co or Ni without moments, the gap in r²SCAN+U+rVV10 can be too wide as well as too narrow."], "structure": {"cell": {"a": 9.455}, "sites": [["K", "8c", 0.25, 0.25, 0.25], ["Ni", "4a", 0, 0, 0], ["Cl", "24e", 0.2354, 0, 0]], "relaxed_in": "r²SCAN+U+rVV10 (U = 2.4 eV on Ni)", "starting_structure": "a calculated one from the Alexandria database"}, "values": {"mean_charges_e": {"K": 0.88, "Ni": 1.13, "Cl": -0.48}, "mean_basin_volumes_Å3": {"K": 20.0, "Ni": 8.2, "Cl": 27.2}}, "ground_state": {"method": "r²SCAN+U+rVV10", "program": "our DFT code", "energy_above_hull_meV_per_atom": 72, "magnetic_order": "none"}, "run_times": {"this_property": ["Our DFT code, r²SCAN+U+rVV10 single point with Bader charges (9 atoms, 6×6×6 k-mesh): 18 s on 4 vCPUs (Intel Xeon)."]}}